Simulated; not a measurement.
{"formula": "NaGd3Ti2Sb2O14", "space_group": "C2/m", "property": "effective masses", "method": {"name": "r²SCAN without spin–orbit coupling or phonons, as the bare bands' conductivity masses, averaged over each edge's carriers at 300 K", "program": "The DFT code and BoltzTraP2 26.3.1", "known_error": "We have no test on magnets, whose masses depend strongly on the functional."}, "notes": ["A carrier's mass is the harmonic mean over directions.", "The distance to the next band is the least at one k-point, among the states within 0.1 eV of the edge.", "A density-of-states mass is that of one band with both spins which would hold as many carriers.", "Spin–orbit coupling on its heavy atoms can change the masses markedly.", "The moments are held in their order, which a real crystal may have lost at 300 K. Another order, even of nearly the same energy, can halve or double a heavy mass.", "The remaining notes are on the crystal's structure and ground state.", "The gap in r²SCAN is typically 20 to 30% too narrow, by our tests.", "r²SCAN can choose the wrong magnetic order, or give one to a crystal that really has none."], "caution": "The crystal's structure or ground state is in some doubt; see the notes after the results.", "structure": {"cell": {"a": 12.477, "b": 7.33, "c": 7.197, "beta": 124.6}, "sites": [["Na", "2a", 0, 0, 0], ["Gd", "2c", 0, 0, 0.5], ["Gd", "4e", 0.25, 0.25, 0], ["Ti", "2b", 0, 0.5, 0], ["Ti", "2d", 0, 0.5, 0.5], ["Sb", "4f", 0.25, 0.25, 0.5], ["O", "4i", 0.1305, 0, 0.8713], ["O", "4i", 0.1727, 0, 0.4278], ["O", "4i", 0.4291, 0, 0.1815], ["O", "8j", 0.1236, 0.2996, 0.5761], ["O", "8j", 0.1297, 0.3081, 0.1784]], "relaxed_in": "r²SCAN", "starting_structure": "a calculated one from the Alexandria database"}, "values": {"electron_mass_mₑ": 2.3, "electron_masses_by_direction_mₑ": {"at 15° from the normal to the bc plane": 1.9, "along b": 2.2, "at 15° from c": 2.9}, "electron_density_of_states_mass_mₑ": 1.8, "effective_density_of_conduction_states_at_300_K_per_cm3": 6.3e+19, "conduction_bottom_at": "Γ", "distance_to_the_next_conduction_band_of_its_spin_eV": 0.25, "distance_to_the_conduction_bottom_of_the_other_spin_eV": 0.0, "hole_mass_mₑ": 1.7, "hole_masses_by_direction_mₑ": {"along b": 0.69, "at 22° from the normal to the ab plane": 3.0, "at 2° from [10−1]": 34}, "hole_density_of_states_mass_mₑ": 2.0, "effective_density_of_valence_states_at_300_K_per_cm3": 6.9e+19, "valence_top_at": "Γ", "distance_to_the_next_valence_band_of_its_spin_eV": 0.04, "distance_to_the_valence_top_of_the_other_spin_eV": 0.2}, "ground_state": {"method": "r²SCAN", "program": "dft", "energy_above_hull_meV_per_atom": 0, "magnetic_order": "ferrimagnetic", "kind_of_order_is_decided_in_this_method": false}, "notes_on_the_results": {"notes": ["The remaining notes are on the crystal's structure and ground state.", "The magnetic order is undecided, since the lowest states are too close to rank with confidence."]}, "run_times": {"this_property": ["r²SCAN single point with band energies, 5 runs (22 atoms, 144 k-points, spin-polarised): from 33 s (bands at 57 k-points) to 91 s (bands at 284 k-points) on 16 vCPUs (Intel Xeon), summing to 5.7 min.", "BoltzTraP2, band interpolation and Boltzmann transport (22 atoms, 11 bands, 566 irreducible k-points): 7 s on 4 vCPUs (Intel Xeon).", "Together these used 92 vCPU-minutes."]}}